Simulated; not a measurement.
{"formula": "Ti5C4N", "space_group": "Immm", "property": "plasma frequency and Fermi velocity", "method": {"name": "r²SCAN", "program": "The DFT code and BoltzTraP2 26.3.1", "known_error": "In our tests on 28 metals, its plasma frequencies missed the measured ones by 13% in the median and were mostly too high, most of all in the magnets Fe and FeSn, at 1.7 and 2.6 times the measured."}, "notes": ["BoltzTraP2 interpolated the bands from 346 irreducible k-points. The sums over the Fermi surface are at 300 K, without spin–orbit coupling. The plasma frequency is Drude's, unscreened. All electrons are taken to have one mean free path λ, which isn't calculated. Correlations that make electrons heavier are left out."], "values": {"plasma_frequency_eV": 4.4, "rms_fermi_velocity_1e5_m_per_s": 6.31, "resistivity_times_mean_free_path_1e-16_ohm_m2": 16.5, "lowest_plasma_frequency_eV": 3.89, "highest_plasma_frequency_eV": 4.9, "resistivity_times_mean_free_path_along_best_axis_1e-16_ohm_m2": 14.2, "resistivity_times_mean_free_path_along_worst_axis_1e-16_ohm_m2": 20.0}, "structure": {"cell": {"a": 3.045, "b": 4.307, "c": 15.236}, "sites": [["Ti", "2a", 0, 0, 0], ["Ti", "4i", 0, 0, 0.1999], ["Ti", "4i", 0, 0, 0.3991], ["C", "4j", 0.5, 0, 0.0992], ["C", "4j", 0.5, 0, 0.3014], ["N", "2d", 0.5, 0, 0.5]], "relaxed_in": "r²SCAN", "starting_structure": "a calculated one from the Alexandria database"}, "ground_state": {"method": "r²SCAN", "program": "dft", "energy_above_hull_meV_per_atom": 0, "magnetic_order": "none"}, "notes_on_the_results": {"notes": ["The plasma frequency is 4.90 eV along b, 4.34 along a and 3.89 along c, with a root mean square of 4.40.", "The resistivity times λ is 14.2 × 10⁻¹⁶ Ω m² along b, 16.4 along a and 20.0 along c, with a harmonic mean of 16.5."]}, "run_times": {"this_property": ["r²SCAN single point with band energies (10 atoms, 480 k-points, bands at 128 k-points): 18 s on 4 vCPUs (AMD EPYC).", "r²SCAN single point with band energies, 2 runs (10 atoms, 480 k-points): 8 s (bands at 320 k-points) and 9 s (bands at 346 k-points) on 16 vCPUs (AMD EPYC).", "BoltzTraP2, band interpolation and Boltzmann transport, 2 runs (10 atoms): 5 s (7 bands, 346 irreducible k-points) and 6 s (6 bands, 128 irreducible k-points) on 4 vCPUs (AMD EPYC).", "Together these used 6.5 vCPU-minutes."]}}